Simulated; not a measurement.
{"formula": "Cs4RhO5", "space_group": "I4", "property": "magnetic ground state among collinear orders", "method": {"name": "r²SCAN", "program": "dft", "known_error": "On insulators without a U in our tests, it told rightly whether a magnet has a net moment or is an antiferromagnet in 124 of 135, missed measured ordered moments by 0.4 μB on average, and gave an order to 9 of 22 that really have none. Its competing phases and elements may have used any of our builds. Put on one zero, their energies agreed within 0.13 meV per atom in nine of ten, but about one magnetic run in fifty ended in another state."}, "notes": ["The moments are spins alone, and a site's is that within a sphere whose radius is about 0.4 of its atom's shortest bond. That holds only a third to three quarters of a 4d or 5d ion's spin.", "A label such as O1 counts that element's sites, in the structure's order."], "caution": "Some of these results are doubtful; see the notes after them.", "values": {"magnetic_order": "antiferromagnetic", "kind_of_order_is_decided_in_this_method": true, "net_moment_μB_per_formula_unit": 0.0, "site_moments_μB": {"Rh": [1.11, -1.11], "O1": [0.21, -0.21], "O2": [0.28, -0.28]}, "list_of_orders": [{"order": "the ground state's order (spins opposed in none of the Rh–Rh pairs at 5.88 Å and all at 6.90 Å)", "energy_meV_per_magnetic_atom": -2.7}, {"order": "spins opposed in none of the Rh–Rh pairs at 5.88 Å and half at 6.90 Å", "energy_meV_per_magnetic_atom": -1.6}, {"order": "spins opposed in all of the Rh–Rh pairs at 5.88 Å and half at 6.90 Å", "energy_meV_per_magnetic_atom": -1.5}, {"order": "parallel spins", "energy_meV_per_magnetic_atom": 0}]}, "structure": {"cell": {"a": 8.834, "c": 5.884}, "sites": [["Cs", "8c", 0.105, 0.2986, 0], ["Rh", "2a", 0, 0, 0.4517], ["O", "2a", 0, 0, 0.1401], ["O", "8c", 0.0686, 0.2027, 0.5027]], "relaxed_in": "r²SCAN", "starting_structure": "a calculated one from the Alexandria database"}, "ground_state": {"method": "r²SCAN", "program": "dft", "energy_above_hull_meV_per_atom": 26}, "notes_on_the_results": {"notes": ["By their coarse meshes of k-points, the list's energies can be several meV off.", "Spins are parallel out to 5.88 Å, and opposed in all of the Rh–Rh pairs at 6.90 Å and in none at 8.83 Å. The spins form alternating (100) layers, 4.4 Å apart.", "This is the lowest state found from five collinear starts. The list's distances and energies, per Rh, are from rougher runs with fewer k-points, on the structure relaxed from parallel spins. With the full k-points, and relaxed only where that promised a gain, this state lies 2.7 meV per Rh below parallel spins. Relaxing this order promised next to no gain, so its structure is the one to which the parallel start relaxed. The list leaves out the state without moments, which lies at +883.", "Without a U, the gap in r²SCAN of a compound with moments on an open d shell can be several times too narrow.", "The ground state leaves out spin–orbit coupling, which is strong on Rh, and can change or remove the moments, and with them the order and any gap."]}}